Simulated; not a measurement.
{"series": "Mo on La's site in different crystals", "what_changes": "the host, in order of its band gap", "about": "These values are gathered from the members' own records, and the series may have further members that aren't given here. A pair of members is compared in the methods that have both. The methods disagree on it if two put it in opposite orders, each by more than any stated margin, and it's otherwise too close to tell if one is within that margin. Signs are counted likewise. A percentage is null where the mean size is within the margin. Agreement between methods doesn't show that they're right.", "quantities": [{"quantity": "the donor level, at which it stops being positive, in eV below the conduction-band bottom", "methods_and_checks": ["Each member is one guest atom in a supercell at one k-point, corrected for the cell's size, and usually by a larger cell in r²SCAN, which in narrow gaps has four. With VASP its structures were searched for in PBEsol and relaxed in r²SCAN, with rVV10 where that is named. The hybrids HSE06 and DD-RSH-CAM, in our DFT code, start mainly from those and from each other's, and r²SCAN's levels are set against HSE06's band edges, so the three aren't independent. Spin–orbit coupling is left out. Where an element has several sites, members may be on different ones. A value that isn't settled is left out, and the members' own records have further doubts. On 104 measured levels r²SCAN was 14% of the gap off on average, which passed our mark. It missed on 3d metals on a site and in Ge. On 105 measured levels HSE06 was 13% of the gap off on average, which passed our mark. It missed on 3d metals on a site, on interstitials and in Ge. On 98 measured levels DD-RSH-CAM was 16% of the gap off on average, which passed our mark. It missed on 3d metals on a site, on interstitials, in Ge, on single acceptors, on interstitial hydrogen and on 3d metals. The tests of the method as it's run here weren't blind: the calculation, and our rules for which values count, were refined after results on those cases had been seen, though nothing was fitted to them. In earlier blind tests against measurement, all three passed our mark on hydrogen and missed it on single donors, and r²SCAN passed it on 3d metals and missed it on single acceptors. A level in the gap is never negative, so the tally of signs says nothing here."], "members": [{"member": "La2O3 (Ia-3)", "r²SCAN": 1.66, "HSE06": 1.73, "DD-RSH-CAM": 2.33}, {"member": "La2O3 (P-3m1)", "note": "It is (+1/−1) in each method.", "r²SCAN": 1.5, "HSE06": 1.54, "DD-RSH-CAM": 1.95}, {"member": "LaAlO3 (R-3c)", "r²SCAN": 2.34, "HSE06": 2.56, "DD-RSH-CAM": 3.02}], "agreement": {"margin": 0.05, "all methods": {"on_each_member's_sign": {"agree": 3, "disagree": 0}, "on_each_pair's_order": {"agree": 3, "disagree": 0}}, "HSE06 against r²SCAN": {"on_each_member's_sign": {"agree": 3, "disagree": 0}, "on_each_pair's_order": {"agree": 3, "disagree": 0}, "mean_difference": 0.11, "mean_absolute_difference_as_percent_of_the_mean_size": 6.0, "mean_absolute_difference_in_changes_between_members_as_percent_of_their_mean_size": 21.4}, "DD-RSH-CAM against r²SCAN": {"on_each_member's_sign": {"agree": 3, "disagree": 0}, "on_each_pair's_order": {"agree": 3, "disagree": 0}, "mean_difference": 0.6, "mean_absolute_difference_as_percent_of_the_mean_size": 32.7, "mean_absolute_difference_in_changes_between_members_as_percent_of_their_mean_size": 27.4}}}, {"quantity": "the acceptor level, at which it turns negative, in eV above the valence-band top", "methods_and_checks": ["Each member is one guest atom in a supercell at one k-point, corrected for the cell's size, and usually by a larger cell in r²SCAN, which in narrow gaps has four. With VASP its structures were searched for in PBEsol and relaxed in r²SCAN, with rVV10 where that is named. The hybrids HSE06 and DD-RSH-CAM, in our DFT code, start mainly from those and from each other's, and r²SCAN's levels are set against HSE06's band edges, so the three aren't independent. Spin–orbit coupling is left out. Where an element has several sites, members may be on different ones. A value that isn't settled is left out, and the members' own records have further doubts. On 104 measured levels r²SCAN was 14% of the gap off on average, which passed our mark. It missed on 3d metals on a site and in Ge. On 105 measured levels HSE06 was 13% of the gap off on average, which passed our mark. It missed on 3d metals on a site, on interstitials and in Ge. On 98 measured levels DD-RSH-CAM was 16% of the gap off on average, which passed our mark. It missed on 3d metals on a site, on interstitials, in Ge, on single acceptors, on interstitial hydrogen and on 3d metals. The tests of the method as it's run here weren't blind: the calculation, and our rules for which values count, were refined after results on those cases had been seen, though nothing was fitted to them. In earlier blind tests against measurement, all three passed our mark on hydrogen and missed it on single donors, and r²SCAN passed it on 3d metals and missed it on single acceptors. A level in the gap is never negative, so the tally of signs says nothing here."], "members": [{"member": "La2O3 (Ia-3)", "note": "It is (0/−2) in DD-RSH-CAM.", "r²SCAN": 4.72, "HSE06": 4.66, "DD-RSH-CAM": 5.62}, {"member": "La2O3 (P-3m1)", "note": "It is (+1/−1) in each method.", "r²SCAN": 3.79, "HSE06": 3.7, "DD-RSH-CAM": 4.28}, {"member": "LaAlO3 (R-3c)", "r²SCAN": 4.2, "HSE06": 4.22, "DD-RSH-CAM": 4.98}], "agreement": {"margin": 0.05, "all methods": {"on_each_member's_sign": {"agree": 3, "disagree": 0}, "on_each_pair's_order": {"agree": 3, "disagree": 0}}, "HSE06 against r²SCAN": {"on_each_member's_sign": {"agree": 3, "disagree": 0}, "on_each_pair's_order": {"agree": 3, "disagree": 0}, "mean_difference": -0.0433, "mean_absolute_difference_as_percent_of_the_mean_size": 1.3, "mean_absolute_difference_in_changes_between_members_as_percent_of_their_mean_size": 11.8}, "DD-RSH-CAM against r²SCAN": {"on_each_member's_sign": {"agree": 3, "disagree": 0}, "on_each_pair's_order": {"agree": 3, "disagree": 0}, "mean_difference": 0.723, "mean_absolute_difference_as_percent_of_the_mean_size": 17.1, "mean_absolute_difference_in_changes_between_members_as_percent_of_their_mean_size": 44.1}}}, {"quantity": "formation energy from the elements at 0 K, with the Fermi level in mid-gap, in eV", "methods_and_checks": ["The guest comes from its element at 0 K, and any atom that it replaces returns to its own, so no compound limits their chemical potentials. The Fermi level is in the middle of HSE06's gap, and each method has its own lowest charge there. The elements have r²SCAN's structures and magnetic orders in each method, but for weak moments and moves worth under 0.05 eV, and any change that r²SCAN found in a larger supercell is added in each. Unless it's noted otherwise, the r²SCAN and rev-vdW-DF2 values are VASP's, shifted by our DFT code's difference from it on single points in r²SCAN. The HSE06 value comes from the same code and supercells as its levels, with no dispersion forces. The rev-vdW-DF2 value comes from single points in VASP on r²SCAN's structures and spins, at each charge within 0.5 eV of the lowest in r²SCAN. HSE06's and rev-vdW-DF2's formation energies haven't been checked against measurements."], "members": [{"member": "La2O3 (Ia-3)", "note": "The charge in mid-gap is +3 in r²SCAN, +2 in HSE06, +3 in rev-vdW-DF2. HSE06's value rests on elemental La and Mo, and a hybrid is poorly suited to a metal with partly filled d bands.", "r²SCAN": 4.51, "HSE06": 4.77, "rev-vdW-DF2": 4.73}, {"member": "La2O3 (P-3m1)", "note": "HSE06's value rests on elemental La and Mo, and a hybrid is poorly suited to a metal with partly filled d bands.", "r²SCAN": 4.84, "HSE06": 4.7, "rev-vdW-DF2": 5.16}, {"member": "LaAlO3 (R-3c)", "note": "HSE06's value rests on elemental La and Mo, and a hybrid is poorly suited to a metal with partly filled d bands.", "r²SCAN": 7.57, "HSE06": 7.42, "rev-vdW-DF2": 7.75}], "agreement": {"margin": 0.1, "all methods": {"on_each_member's_sign": {"agree": 3, "disagree": 0}, "on_each_pair's_order": {"agree": 2, "disagree": 0, "too_close_to_tell": 1}}, "HSE06 against r²SCAN": {"on_each_member's_sign": {"agree": 3, "disagree": 0}, "on_each_pair's_order": {"agree": 2, "disagree": 0, "too_close_to_tell": 1}, "mean_difference": -0.01, "mean_absolute_difference_as_percent_of_the_mean_size": 3.3, "mean_absolute_difference_in_changes_between_members_as_percent_of_their_mean_size": 13.4}, "rev-vdW-DF2 against r²SCAN": {"on_each_member's_sign": {"agree": 3, "disagree": 0}, "on_each_pair's_order": {"agree": 3, "disagree": 0}, "mean_difference": 0.24, "mean_absolute_difference_as_percent_of_the_mean_size": 4.3, "mean_absolute_difference_in_changes_between_members_as_percent_of_their_mean_size": 4.6}}}]}